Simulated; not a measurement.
{"formula": "LiAg4F5", "space_group": "I4", "property": "Bader charges", "method": {"name": "r²SCAN, with Bader's analysis of the density", "program": "our DFT code", "known_error": "In our tests on over 100 crystals, our DFT code's and VASP's mean charges of an element differed by 0.01 e in the median, and by about 0.3 e at most, in perchlorates, where our DFT code's match a calculation with all the electrons."}, "notes": ["A Bader charge is not an oxidation state: in a salt it's usually smaller, and in an alloy it also counts how the atoms share the space.", "Our own script averages the atoms' charges, and gives any maximum of the density on a bond between two like atoms of a non-metal or metalloid to those atoms.", "The remaining notes are on the crystal's structure and ground state.", "r²SCAN puts Cu's and Ag's filled d levels too high, so such a compound's gap is typically 1 to 2 eV too narrow, and can close."], "structure": {"cell": {"a": 7.391, "c": 4.676}, "sites": [["Li", "2a", 0, 0, 0], ["Ag", "8c", 0.0498, 0.32, 0.5333], ["F", "2a", 0, 0, 0.5775], ["F", "8c", 0.1355, 0.2314, 0.0414]], "relaxed_in": "r²SCAN", "starting_structure": "a calculated one from the Alexandria database"}, "values": {"mean_charges_e": {"Li": 0.92, "Ag": 0.72, "F": -0.76}, "mean_basin_volumes_Å3": {"Li": 3.0, "Ag": 16.0, "F": 12.1}}, "ground_state": {"method": "r²SCAN", "program": "our DFT code", "energy_above_hull_meV_per_atom": 20, "magnetic_order": "none"}, "run_times": {"this_property": ["Our DFT code, r²SCAN single point with Bader charges (10 atoms, 320 k-points): 30 s on 4 vCPUs (Intel Xeon)."]}}